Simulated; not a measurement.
{"formula": "La6TeSe3S2", "space_group": "C2/m", "property": "Bader charges", "method": {"name": "r²SCAN+rVV10, with Bader's analysis of the density", "program": "our DFT code", "known_error": "In our tests on over 100 crystals, our DFT code's and VASP's mean charges of an element differed by 0.01 e in the median, and by about 0.3 e at most, in perchlorates, where our DFT code's match a calculation with all the electrons."}, "notes": ["A Bader charge is not an oxidation state: in a salt it's usually smaller, and in an alloy it also counts how the atoms share the space.", "Our own script averages the atoms' charges, and gives any maximum of the density on a bond between two like atoms of a non-metal or metalloid to those atoms.", "Electrons between the atoms, as in an electride, count as an atom's unless the density has a maximum there.", "The values leave out spin–orbit coupling."], "structure": {"cell": {"a": 18.721, "b": 4.283, "c": 8.633, "beta": 103.1}, "sites": [["La", "4i", 0.17, 0, 0.5748], ["La", "4i", 0.1732, 0, 0.1009], ["La", "4i", 0.4926, 0, 0.7317], ["Te", "2a", 0, 0, 0], ["Se", "2c", 0, 0, 0.5], ["Se", "4i", 0.3379, 0, 0.1673], ["S", "4i", 0.3308, 0, 0.6635]], "relaxed_in": "r²SCAN+rVV10", "starting_structure": "a calculated one from the Alexandria database"}, "values": {"mean_charges_e": {"La": 1.53, "Te": -1.43, "Se": -1.51, "S": -1.63}, "mean_basin_volumes_Å3": {"La": 23.5, "Te": 38.7, "Se": 33.0, "S": 29.1}}, "ground_state": {"method": "r²SCAN+rVV10", "program": "our DFT code", "energy_above_hull_meV_per_atom": 32, "magnetic_order": "none"}, "run_times": {"this_property": ["Our DFT code, r²SCAN+rVV10 single point with Bader charges (12 atoms, 288 k-points): 26 s on 16 vCPUs (AMD EPYC)."]}}